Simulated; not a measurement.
{"formula": "Sr2GaBr", "space_group": "P2_1/m", "property": "band gap", "method": {"name": "HSE06, without phonons or spin–orbit coupling, but for the values that name the coupling", "program": "dft", "known_error": "In our tests on 27 semiconductors to which it gave under 1 eV, HSE06 missed the measured gap by 0.2 eV on average."}, "notes": ["HSE06's band edges were sought on its k-mesh, at points where the ground state's bands lie at or near their edges, and where its own levels pointed to a narrower gap. So a place that symmetry doesn't fix is usually taken from those bands, and is only rough.", "The change that spin–orbit coupling makes to the gap is from HSE06 made self-consistent with it.", "Coordinates of k are in the reciprocal axes of the conventional cell."], "caution": "Some of these results are doubtful; see the notes after them.", "structure": {"cell": {"a": 6.324, "b": 4.451, "c": 9.137, "beta": 101.77}, "sites": [["Sr", "2e", 0.1705, 0.25, 0.1503], ["Sr", "2e", 0.312, 0.25, 0.6997], ["Ga", "2e", 0.6281, 0.25, 0.042], ["Br", "2e", 0.7753, 0.25, 0.5792]], "relaxed_in": "r²SCAN+rVV10", "starting_structure": "a calculated one from the Alexandria database"}, "values": {"band_gap_eV": 0.09, "gap_type": "indirect", "valence_top_at": "zone-boundary point k = (0.5, 0, 0)", "conduction_bottom_at": "near k = (0, 0.38, 0)", "least_direct_gap_eV": 0.21, "least_direct_gap_at": "near k = (0.39, 0, 0.01)", "band_gap_with_spin_orbit_eV": 0.09, "least_direct_gap_with_spin_orbit_eV": 0.21}, "ground_state": {"method": "r²SCAN+rVV10", "program": "dft", "energy_above_hull_meV_per_atom": 1, "band_gap_eV": 0.0, "magnetic_order": "none"}, "notes_on_the_results": {"notes": ["In so narrow a gap the coupling may have inverted the bands, which this calculation doesn't check.", "The remaining notes are on the crystal's structure and ground state.", "The ground state's bands, in r²SCAN+rVV10, touch or overlap only slightly, and that functional can close a real gap."]}, "run_times": {"this_property": ["HSE06 single point with band energies, 9 runs (8 atoms): from 10 s (18 k-points, bands at 11 k-points) to 34 s (72 k-points, bands at 10 k-points) on 16 vCPUs, summing to 2.9 min.", "r²SCAN+SOC single point with band energies (8 atoms, 120 k-points, with a search for the band edges over many further k-points): 29 s on 16 vCPUs (Intel Xeon).", "HSE06+SOC single point with band energies, 3 runs (8 atoms, 36 k-points): from 1.9 min (bands at 4 k-points) to 5.0 min (bands at 10 k-points) on 16 vCPUs (Intel Xeon), summing to 9.7 min.", "r²SCAN single point (8 atoms, 36 k-points): 13 s on 4 vCPUs (Intel Xeon).", "r²SCAN single point (8 atoms, 336 k-points): 13 s on 16 vCPUs (Intel Xeon).", "r²SCAN single point with band energies, 2 runs (8 atoms, 200 k-points): 11 s (bands at 44 k-points) and 19 s (bands at 272 k-points) on 16 vCPUs (Intel Xeon).", "r²SCAN single point with band energies (8 atoms, 200 k-points, bands at 15 k-points): 25 s on 4 vCPUs (Intel Xeon).", "Together these used 3.7 vCPU-hours."]}}